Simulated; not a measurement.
{"formula": "La2MnSi2", "space_group": "C2/m", "property": "Bader charges", "method": {"name": "r²SCAN, with Bader's analysis of the density", "program": "our DFT code", "known_error": "In our tests on over 100 crystals, our DFT code's and VASP's mean charges of an element differed by 0.01 e in the median, and by about 0.3 e at most, in perchlorates, where our DFT code's match a calculation with all the electrons."}, "notes": ["Sites are numbered by element in the order of the structure's list, and are given only where an element's atoms differ by 0.05 e or more.", "A Bader charge is not an oxidation state: in a salt it's usually smaller, and in an alloy it also counts how the atoms share the space.", "Our own script averages the atoms' charges, and gives any maximum of the density on a bond between two like atoms of a non-metal or metalloid to those atoms.", "Electrons between the atoms, as in an electride, count as an atom's unless the density has a maximum there.", "The remaining notes are on the crystal's structure and ground state.", "r²SCAN can give a metal moments that are too large, or that the real one lacks, and can choose the wrong order."], "values": {"mean_charges_e": {"La": 1.27, "Mn": 0.26, "Si": -1.4}, "charges_of_unlike_sites_e": {"La1": 1.32, "La2": 1.22}, "mean_basin_volumes_Å3": {"La": 24.7, "Mn": 16.5, "Si": 26.7}}, "structure": {"cell": {"a": 11.655, "b": 4.395, "c": 10.523, "beta": 117.61}, "sites": [["La", "4i", 0.0015, 0, 0.1712], ["La", "4i", 0.1874, 0, 0.6006], ["Mn", "4i", 0.2786, 0, 0.1328], ["Si", "4i", 0.3438, 0, 0.9291], ["Si", "4i", 0.5025, 0, 0.385]], "relaxed_in": "r²SCAN", "starting_structure": "a calculated one from the Alexandria database"}, "ground_state": {"method": "r²SCAN", "program": "our DFT code", "energy_above_hull_meV_per_atom": 9, "magnetic_order": "antiferromagnetic"}, "run_times": {"this_property": ["Our DFT code, r²SCAN single point with Bader charges (10 atoms, 432 k-points, spin-polarised): 1.9 min on 16 vCPUs (Intel Xeon)."]}}